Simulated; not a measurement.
{"formula": "NaCr(SO4)2", "space_group": "P-3", "property": "magnetic ground state among collinear orders", "method": {"name": "r²SCAN+U (U = 1 eV on Cr)", "program": "dft", "known_error": "On oxides and halides with a U in our tests, it told rightly whether a magnet has a net moment or is an antiferromagnet in 158 of 184, missed measured ordered moments by 0.3 μB on average, and gave an order to 10 of 11 that really have none. Its competing phases and elements may have used any of our builds. Put on one zero, their energies agreed within 0.13 meV per atom in nine of ten, but about one magnetic run in fifty ended in another state."}, "notes": ["The moments are spins alone, and a site's is that within a sphere whose radius is about 0.4 of its atom's shortest bond.", "In our tests on oxides, the gap in r²SCAN with a U missed measured ones by 0.5 eV on average, and was about as often too wide as too narrow."], "caution": "Some of these results are doubtful; see the notes after them.", "values": {"magnetic_order": "ferromagnetic", "kind_of_order_is_decided_in_this_method": false, "net_moment_μB_per_formula_unit": 3.0, "magnetisation_T": 0.24, "site_moments_μB": {"Cr": 2.44}, "list_of_orders": [{"order": "parallel spins", "energy_meV_per_magnetic_atom": 0}, {"order": "spins opposed in none of the Cr–Cr pairs at 4.73 Å and all at 7.42 Å", "energy_meV_per_magnetic_atom": 0.0}, {"order": "spins opposed in 2/3 of the Cr–Cr pairs at 4.73 Å and none at 7.42 Å", "energy_meV_per_magnetic_atom": 1.6}, {"order": "spins opposed in 2/3 of the Cr–Cr pairs at 4.73 Å and half at 7.42 Å", "energy_meV_per_magnetic_atom": 1.6}]}, "structure": {"cell": {"a": 4.733, "c": 7.417}, "sites": [["Na", "1a", 0, 0, 0], ["Cr", "1b", 0, 0, 0.5], ["S", "2d", "1/3", "2/3", 0.27], ["O", "2d", "1/3", "2/3", 0.0751], ["O", "6g", 0.0564, 0.3545, 0.3379]], "relaxed_in": "r²SCAN+U (U = 1 eV on Cr)", "starting_structure": "a calculated one from the Alexandria database"}, "ground_state": {"method": "r²SCAN+U", "program": "dft", "energy_above_hull_meV_per_atom": 23}, "notes_on_the_results": {"notes": ["By their coarse meshes of k-points, the list's energies can be several meV off.", "The crystal lies 23 meV per atom above another structure of this formula, one from the Materials Project in space group C2/m.", "The magnetic order is undecided, since the lowest states are too close to rank with confidence. One of them has opposed spins and no net moment, and the values are for another.", "This is the lowest state found from six collinear starts. The list's distances and energies, per Cr, are from rougher runs with fewer k-points, on the structure relaxed from parallel spins. With the full k-points, and relaxed only where that promised a gain, the best other state lies within 0.1 meV per Cr of it. The list leaves out further states, from +1.6 up."]}}